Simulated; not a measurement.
{"formula": "Y2AuAl8", "space_group": "P4/mmm", "property": "Mössbauer parameters", "of": {"nucleus": "197Au"}, "method": {"name": "r²SCAN", "program": "dft", "known_error": "Those of linear gold(I) were 11 to 38% too small, and those of square-planar gold(III) up to 1.9 mm/s off, most of all where the measured one is near zero."}, "notes": ["Spin–orbit coupling is left out, which can move the gradients at and beside Au. In our tests it moved some heavy elements' by next to nothing, and Bi's in Bi₂Se₃ by over half.", "The line was fitted to shifts from −1.47 to +2.45 mm/s, so one outside that range may be further off."], "structure": {"cell": {"a": 4.31, "c": 11.207}, "sites": [["Y", "2g", 0, 0, 0.3149], ["Au", "1a", 0, 0, 0], ["Al", "2e", 0, 0.5, 0.5], ["Al", "2h", 0.5, 0.5, 0.3054], ["Al", "4i", 0, 0.5, 0.1302]], "relaxed_in": "r²SCAN", "starting_structure": "a calculated one from the Alexandria database"}, "values": {"sites": {"Au": {"isomer_shift_mm_per_s": null, "quadrupole_splitting_mm_per_s": 0.94, "Vzz_1e21_V_per_m2": 8.83, "asymmetry": 0, "Vzz_axis": "along c"}}}, "ground_state": {"method": "r²SCAN", "program": "dft", "energy_above_hull_meV_per_atom": 78, "magnetic_order": "none"}, "notes_on_the_results": {"notes": ["The parameters are for atoms at rest. Velocities are for the γ ray of 77.3 keV. The splitting has the sign of eQVzz, for the ground level's tabulated quadrupole moment Q of +547 mb (Stone, IAEA, INDC(NDS)-0833, 2021).", "At Au the isomer shift comes out as +4.55 mm/s.", "At Au, a coarser mesh of k-points changes the quadrupole splitting by 0.07 mm/s.", "By Löwdin's projections in the DFT code, Au's d orbitals hold 9.48 electrons, and dxy + dx²−y² − (dxz + dyz)/2 − dz² is −0.01, with z along the axis of Vzz. These counts move charge from anions to cations, so they compare only between sites with like neighbours, and to about 0.03 electron. A positive imbalance makes Vzz more positive, but uneven p orbitals, which aren't counted, often outweigh it.", "The isomer shift is against a source in Pt, from the density at the nucleus by a straight line that is fitted to the measured shifts of 12 sites. It misses those by nearly a fifth of their range, so the shift isn't given as a value."]}, "run_times": {"this_property": ["r²SCAN single point with electric field gradients (11 atoms, 968 k-points): 20 s on 4 vCPUs (Intel Xeon).", "r²SCAN single point with electric field gradients on a coarser k-mesh as a check (11 atoms, 384 k-points): 14 s on 4 vCPUs (Intel Xeon).", "r²SCAN single point (11 atoms, 384 k-points): 12 s on 4 vCPUs (AMD EPYC).", "Together these used 3.1 vCPU-minutes."]}}